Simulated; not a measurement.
{"formula": "CaSb2", "space_group": "P2_1/m", "property": "Seebeck coefficient against doping and temperature", "of": {"carriers": "holes"}, "method": {"name": "Boltzmann equation at a constant relaxation time, on HSE06's bands with spin–orbit coupling, as our own script fitted them to its levels and r²SCAN's", "program": "The DFT code and BoltzTraP2 26.3.1", "known_error": "In our tests on five undoped semimetals at 300 K, it had the wrong sign in two, and missed the measured coefficients by 8 to 79 μV/K, while it gave another, Fe₂VAl, a false gap of about 1 eV. In later tests with the DFT code on ScAs and WSi₂, whose bands overlap by over 1 eV, it had the right signs, and missed their small coefficients by up to 7 μV/K. Our only test on a doped crystal whose bands overlap by over 0.1 eV in r²SCAN was Cu₃SbSe₄, which is really a semiconductor, and there it missed measured coefficients by up to 370 μV/K."}, "notes": ["BoltzTraP2 interpolated the bands from 590 k-points that symmetry leaves distinct, and misses further points near the edges by about 25 meV.", "Each mass is that of one parabolic band with as many holes and the same conductivity or Seebeck coefficient. Those are of the holes alone, and count the undoped crystal's own among them.", "The values without an axis are for grains of all orientations side by side. In so low a symmetry the axes are the conductivity's principal ones, which are found anew at each doping and temperature.", "While one sign of carrier conducts, the coefficient depends on how the relaxation time changes with energy, and not on its length. The second set of values has scattering in proportion to the density of states, which in doped crystals missed measurements by more, nearly always falling short, and sometimes had the wrong sign. Among undoped semimetals it had the measured sign in CoSi, NbP, NbAs, TaAs and ScAs, but on r²SCAN's bands not in Fe₂VAl.", "Doping only moves the Fermi level in the static crystal's bands, which is crude at 10²¹ per cm³. Phonon drag and polarons are left out, and whether the crystal can be so doped or so heated isn't calculated."], "caution": "Some of these results are doubtful; see the notes after them.", "structure": {"cell": {"a": 4.724, "b": 4.187, "c": 9.069, "beta": 106.37}, "sites": [["Ca", "2e", 0.0635, 0.25, 0.2148], ["Sb", "2e", 0.4825, 0.25, 0.8843], ["Sb", "2e", 0.7038, 0.25, 0.4824]], "relaxed_in": "r²SCAN+rVV10", "starting_structure": "a calculated one from the Materials Project"}, "values": {"seebeck_coefficient_microvolt_per_K": null}, "ground_state": {"method": "r²SCAN+rVV10", "program": "dft", "energy_above_hull_meV_per_atom": 0, "magnetic_order": "none"}, "notes_on_the_results": {"notes": ["The interpolation misses further points near the edges by about 25 meV, which is more than our check allows. So the figures are only a guide, and aren't counted as this crystal's values.", "The bands are r²SCAN's, corrected by a fit to HSE06's own levels at 84 k-points. Near the edges the fit misses a point that is left out of it by about 19 meV, on average.", "The bands have an overlap of 0.47 eV, against an overlap of 0.45 eV in r²SCAN with spin–orbit coupling. A narrow gap or an overlap can change much with the method, and these results with it. HSE06 was made self-consistent on a thin k-mesh, which can widen a narrow gap by about 0.05 eV.", "Within 0.3 eV of their top, the valence bands have maxima at a point near k = (0.5, 0.06, 0) (2 valleys), at a point near k = (0.37, 0, 0.23) (2 valleys, 0.09 eV lower) and at a point near k = (0.51, 0, −0.4) (2 valleys, 0.11 eV lower). Here k is in the reciprocal axes of the conventional cell. Valleys with a barrier of under 15 meV between them count as one.", "If the real crystal has a gap, even HSE06 may leave it too narrow or closed, since the structure was relaxed without one, which can move the bonds that set it.", "The undoped crystal's own electrons and holes change the coefficient by 10 μV/K or more up to 10²⁰ per cm³ at 300 K, up to 10²¹ at 600 K and up to 10²¹ at 900 K, and the second set's often at heavier doping and lower temperature too. Those values, of which some even have their sign reversed, hang on the overlap, and on giving electrons and holes the same relaxation time.", "The undoped values hang on the overlap, and the coefficient above all on the assumption that electrons and holes have the same relaxation time.", "The highest power factor is sought among the dopings of 10¹⁷ to 10²¹ per cm³ that give the coefficient the carriers' own sign, and leave the Fermi level within 0.5 eV of the overlap. At 300, 600 and 900 K it is still rising at one of those limits. At 300, 600 and 900 K its coefficient is under 100 μV/K in size, so the carriers' own conduction of heat would leave a poor thermoelectric."]}, "run_times": {"this_property": ["r²SCAN single point, 2 runs (6 atoms): 7 s (48 k-points) and 19 s (528 k-points) on 4 vCPUs (AMD EPYC).", "r²SCAN single point with band energies, 2 runs (6 atoms, 270 k-points): 9 s (bands at 371 k-points) and 18 s (bands at 1,230 k-points) on 16 vCPUs (AMD EPYC).", "r²SCAN single point with band energies, 2 runs (6 atoms, 270 k-points): 14 s (bands at 37 k-points) and 21 s (bands at 62 k-points) on 4 vCPUs (AMD EPYC).", "r²SCAN+SOC single point with band energies, 8 runs (6 atoms, 320 k-points): from 15 s (bands at 15 k-points) to 31 s (bands at 149 k-points) on 16 vCPUs (AMD EPYC), summing to 3.1 min.", "Gaussian-process model of a hybrid's correction to the bands, 5 runs: 2 s each on 4 vCPUs (AMD EPYC), summing to 10 s.", "HSE06+SOC single point with band energies, 4 runs (6 atoms, 32 k-points, light settings): from 59 s (bands at 16 k-points) to 68 s (bands at 21 k-points) on 16 vCPUs (AMD EPYC), summing to 4.2 min.", "BoltzTraP2, band interpolation and Boltzmann transport (6 atoms, 7 bands, 590 irreducible k-points): 7 s on 4 vCPUs (AMD EPYC).", "BoltzTraP2, band interpolation and search for valleys (6 atoms, 7 bands, 590 irreducible k-points): 5 s on 4 vCPUs (AMD EPYC).", "Together these used 2.2 vCPU-hours."]}}